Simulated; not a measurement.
{"formula": "CaIr6Al12", "space_group": "R-3m", "property": "relaxed structure and formation energy", "method": {"name": "r²SCAN", "program": "our DFT code", "known_error": "On alloys and other crystals with few anions or none in our tests, it missed measured formation enthalpies by 0.05 eV per atom and volumes by 1.5% on average. Its competing phases and elements may have used any of our builds. Put on one zero, their energies agreed within 0.13 meV per atom in nine of ten, but about one magnetic run in fifty ended in another state."}, "notes": ["A learned potential took the relaxation's first steps, and DFT finished it. No distortion of lower symmetry was looked for, except any that an order of spins or orbitals brings, so the crystal may be unstable against one.", "The values with spin–orbit coupling rest on a further run, with no atom moved. All the others leave it out. In our tests on six compounds, our DFT code and VASP differed by 0.01 eV per atom on average in the coupling's effect on the formation energy.", "The hull is built from a list of measured and predicted phases of these elements, in the same method. Most of those were relaxed by a learned potential and then loosely by DFT, which in a few left the potential's cell as it was.", "In our tests the cohesive energies of 22 transition metals missed by 0.4 eV per atom on average, and a compound carries its elements' errors in proportion.", "The states at the Fermi level are averaged over about 0.1 eV.", "A label such as Al1 counts that element's sites, in the structure's order.", "The formation energy is relative to fcc Ca, fcc Ir and fcc Al.", "Our list of phases has no other structure of this formula, so none was compared."], "values": {"formation_energy_eV_per_atom": -0.757, "energy_above_hull_meV_per_atom": 121, "cohesive_energy_eV_per_atom": 5.38, "band_gap_eV": 0.0, "states_at_fermi_level_per_eV_per_atom": 0.32, "unenhanced_sommerfeld_coefficient_mJ_per_K2_per_mol_of_atoms": 0.75, "density_g_per_cm3": 7.88, "volume_Å3_per_atom": 16.83, "magnetic_order": "none", "formation_energy_with_spin_orbit_eV_per_atom": -0.745, "band_gap_with_spin_orbit_eV": 0.0, "states_at_fermi_level_with_spin_orbit_per_eV_per_atom": 0.32, "dimensions_of_bonding": 3, "is_polar": false, "nearest_neighbours_Å": {"Ir–Al": 2.48, "Ca–Al": 3.28}, "neighbours": {"Ca": "18 Al (6 at 3.28 and 12 at 3.84 Å)", "Ir": "8 Al (7 at 2.48 to 2.54 and 1 at 2.91 Å)", "Al1": "4 Ir (2 at 2.52 and 2 at 2.54 Å), 7 Al at 2.71 to 3.27 Å and 2 Ca at 3.84 Å", "Al2": "4 Ir (1 at 2.48, 2 at 2.51 and 1 at 2.91 Å), 7 Al at 2.71 to 3.27 Å and 1 Ca at 3.28 Å"}, "shortest_distances_of_other_pairs_Å": {"Ir–Ir": 3.15, "Ca–Ir": 3.94}, "lowest_mixture_of_other_formulas": [{"formula": "IrAl2", "space_group": "Cmcm", "share_of_atoms": 0.474, "formation_energy_eV_per_atom": -0.881, "structure_is_by_analogy": true}, {"formula": "Ca2Ir3Al9", "space_group": "Cmcm", "share_of_atoms": 0.368, "formation_energy_eV_per_atom": -0.805}, {"formula": "IrAl", "space_group": "Pm-3m", "share_of_atoms": 0.158, "formation_energy_eV_per_atom": -1.037, "structure_is_from": "the Materials Project"}], "energy_above_that_mixture_meV_per_atom": 121}, "structure": {"cell": {"a": 11.442, "c": 8.463}, "sites": [["Ca", "3a", 0, 0, 0], ["Ir", "18h", 0.1369, 0.8631, 0.594], ["Al", "18g", 0.38, 0, 0.5], ["Al", "18h", 0.0938, 0.9062, 0.3191]], "relaxed_in": "r²SCAN", "before_relaxation": {"source": "a guess, made by putting other elements into a known structure and scaling its cell", "space_group": "R-3m", "cell": {"a": 11.511, "c": 8.585}, "sites": [["Ca", "3a", 0, 0, 0], ["Ir", "18h", 0.1365, 0.8635, 0.5962], ["Al", "18g", 0.3796, 0, 0.5], ["Al", "18h", 0.0951, 0.9049, 0.323]]}}, "notes_on_the_results": {"notes": ["No lower state came from starting with parallel spins."]}, "run_times": {"relaxation_and_ground_state": ["The learned potential PET-MAD, first guess at the structure, which DFT may not use (19 atoms): 11 s on 4 vCPUs (AMD EPYC).", "Our DFT code, r²SCAN single point, 2 runs (19 atoms): 15 s (5×5×5 k-mesh, light settings) and 18 s (28 k-points, spin-polarised) on 4 vCPUs (AMD EPYC).", "Our DFT code, r²SCAN single point, 3 runs (19 atoms): from 7 s (5×5×5 k-mesh, spin-polarised, light settings) to 10 s (7×7×7 k-mesh) on 16 vCPUs (AMD EPYC), summing to 25 s.", "Our DFT code, r²SCAN relaxation, 2 runs (19 atoms): 11 s (5×5×5 k-mesh, 5 steps) and 16 s (7×7×7 k-mesh, 4 steps) on 16 vCPUs (AMD EPYC).", "Our DFT code, r²SCAN single point with band energies (19 atoms, 175 k-points, bands at 103 k-points): 13 s on 16 vCPUs (AMD EPYC).", "Our DFT code, r²SCAN single point with density of states (19 atoms, 4×4×4 k-mesh, 8×8×8 k-mesh for the density of states): 13 s on 16 vCPUs (AMD EPYC).", "Our DFT code, r²SCAN+SOC single point with density of states (19 atoms, 4×4×4 k-mesh, 8×8×8 k-mesh for the density of states): 28 s on 16 vCPUs (AMD EPYC).", "Together these used 31 vCPU-minutes."]}}